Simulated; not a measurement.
{"material": "amorphous Y₂Zr₂O₇ on Ge", "family": "amorphous insulators on silicon, germanium and other cubic channels", "design": {"channel": "Ge", "host": "Zr", "guest": "Y", "share": 0.5, "nitrogen": 0}, "what": "one cell of amorphous Y₂Zr₂O₇", "formula": "Y18Zr18O63", "method": "Quenched from the melt with the learned potential PET-MAD, which also gave the vibrations, and relaxed with its cell in r²SCAN (our DFT code). The gap with vibrations is from one snapshot, so its difference from the gap at rest is noisy. A gap is at Γ. It passes over one filled level for every 20 anions, and up to as many empty ones that are spread over fewer than ten atoms. The optical permittivity is from r²SCAN in VASP.", "check_against_measurements": {"summary": "This method failed its check, against internal photoemission from one group on 12 channels and photoemission from seven groups on silicon. Between channels, a change in the insulator's conduction edge over the channel's valence edge was 0.68 eV off (root mean square), where 0.5 was allowed and predicting no change gives 0.70. A change of insulator was 0.69 eV off for electrons, against 0.64, and 0.87 for holes, against 0.92. Without silica, both were about twice as far off as predicting no change. Against internal photoemission, the conduction edges of insulators other than silica lay 0.5 eV too low on silicon, on average, and 0.5 eV too high on germanium. Barriers for holes were 0.7 eV too high on average, and Al₂O₃'s and HfO₂'s on silicon 0.9 to 2.3 eV too high. Nine of the alloy channels weren't compared, SiGe among them. The channel's gap, which the barrier for electrons subtracts, is unchecked, as are the density, the permittivity and the bonds.", "properties": {}}, "caveats": ["By our own rule, a cell is partly crystallised if its cations' strongest Bragg peak is over half a perfect crystal's. Glassy ones have 0.15 to 0.4 of it, and some lie between.", "The hybrid's gaps of these glasses can miss those of real films by about 2 eV either way. Silica's is 9.9 eV against a measured 8.9 (Afanas'ev and Stesmans, 2000)."], "quench_ps": 13.8, "partly_crystallised": false, "density_g_cm3": 5.339, "optical_permittivity_zz": 4.211, "gap_ev": {"r2scan": 4.291, "hse06": 5.362, "dielectric_dependent_pbe0": 6.005, "dielectric_dependent_pbe0_with_vibrations": 5.634}, "cations": {"Y": {"anions_around": 6.611, "median_bond_angstrom": 2.309}, "Zr": {"anions_around": 6.389, "median_bond_angstrom": 2.127}}, "largest_force_left_ev_angstrom": 0.066, "structure_from_learned_potential": {"lattice_angstrom": [[10.983, 0.0, 0.0], [0.0, 10.983, 0.0], [0.0, 0.0, 10.983]], "sites_fractional": [["O", 0.2292, 0.5896, 0.9727], ["Zr", 0.2699, 0.2206, 0.979], ["O", 0.5381, 0.7481, 0.0399], ["O", 0.2161, 0.3398, 0.1168], ["Zr", 0.8805, 0.4438, 0.5421], ["Zr", 0.999, 0.0142, 0.8587], ["O", 0.9795, 0.6427, 0.2101], ["Zr", 0.1061, 0.5245, 0.1219], ["O", 0.5047, 0.5566, 0.6038], ["O", 0.0109, 0.6426, 0.9768], ["Y", 0.6715, 0.2545, 0.3705], ["O", 0.3262, 0.5774, 0.4662], ["O", 0.7792, 0.9097, 0.0925], ["O", 0.0072, 0.6325, 0.7401], ["O", 0.1406, 0.7145, 0.4072], ["Y", 0.149, 0.986, 0.1592], ["Y", 0.7092, 0.9712, 0.8973], ["Y", 0.1438, 0.5928, 0.5713], ["O", 0.77, 0.6552, 0.0736], ["Y", 0.3293, 0.4854, 0.8348], ["O", 0.5447, 0.0733, 0.5504], ["O", 0.4909, 0.3358, 0.6745], ["Zr", 0.9643, 0.7656, 0.3721], ["Y", 0.9609, 0.2442, 0.089], ["O", 0.0918, 0.9327, 0.7306], ["O", 0.3131, 0.8157, 0.941], ["O", 0.7941, 0.8552, 0.3522], ["O", 0.7216, 0.3851, 0.874], ["O", 0.4339, 0.3001, 0.999], ["Zr", 0.4803, 0.1539, 0.7003], ["Zr", 0.9197, 0.7848, 0.0615], ["O", 0.8734, 0.8492, 0.8722], ["Y", 0.4105, 0.3951, 0.1975], ["O", 0.94, 0.6301, 0.5079], ["O", 0.2535, 0.4341, 0.6484], ["O", 0.2057, 0.3194, 0.8408], ["O", 0.6548, 0.4355, 0.1129], ["O", 0.9327, 0.3977, 0.736], ["O", 0.6251, 0.1611, 0.8176], ["Zr", 0.3153, 0.7308, 0.3634], ["Zr", 0.6333, 0.4654, 0.7124], ["Y", 0.6528, 0.785, 0.2076], ["Y", 0.2153, 0.0058, 0.5138], ["O", 0.4915, 0.6781, 0.2973], ["O", 0.4466, 0.5362, 0.0603], ["O", 0.3605, 0.0985, 0.8362], ["Zr", 0.3888, 0.4115, 0.5198], ["O", 0.2973, 0.1821, 0.6138], ["Y", 0.1386, 0.7487, 0.8519], ["Zr", 0.1406, 0.2781, 0.6614], ["O", 0.3394, 0.8431, 0.514], ["O", 0.5603, 0.0311, 0.0362], ["O", 0.3087, 0.3409, 0.3726], ["O", 0.2716, 0.6643, 0.7248], ["O", 0.0221, 0.1264, 0.2362], ["O", 0.7339, 0.6278, 0.3234], ["O", 0.5428, 0.422, 0.4003], ["Zr", 0.9077, 0.5227, 0.8688], ["Y", 0.6315, 0.2403, 0.037], ["O", 0.5176, 0.5568, 0.8324], ["O", 0.7436, 0.3189, 0.6223], ["O", 0.2547, 0.5943, 0.2109], ["Y", 0.444, 0.7489, 0.6677], ["O", 0.7951, 0.8892, 0.591], ["O", 0.9451, 0.4292, 0.0212], ["O", 0.8136, 0.3903, 0.3875], ["O", 0.0935, 0.1251, 0.9899], ["Y", 0.8382, 0.7258, 0.6765], ["Zr", 0.8137, 0.2383, 0.7843], ["O", 0.2553, 0.0681, 0.331], ["O", 0.3176, 0.0584, 0.071], ["O", 0.9897, 0.8752, 0.2139], ["O", 0.8309, 0.1561, 0.9594], ["O", 0.0193, 0.3991, 0.2357], ["Zr", 0.6181, 0.5734, 0.9921], ["O", 0.7754, 0.2133, 0.1954], ["Y", 0.4335, 0.0507, 0.235], ["O", 0.7791, 0.0924, 0.4363], ["Zr", 0.3569, 0.6943, 0.0794], ["O", 0.5834, 0.9496, 0.3075], ["O", 0.0691, 0.8872, 0.9914], ["O", 0.5862, 0.7709, 0.5243], ["O", 0.8294, 0.0515, 0.7535], ["O", 0.5221, 0.2258, 0.2305], ["Zr", 0.5962, 0.6021, 0.4346], ["Y", 0.1273, 0.2664, 0.3464], ["Zr", 0.6573, 0.9379, 0.4794], ["Y", 0.9245, 0.0435, 0.5722], ["O", 0.7496, 0.6096, 0.8228], ["Y", 0.845, 0.0248, 0.2522], ["O", 0.3138, 0.8392, 0.2053], ["O", 0.0295, 0.9175, 0.4623], ["O", 0.0797, 0.1626, 0.5162], ["O", 0.5316, 0.9, 0.7949], ["O", 0.0625, 0.4, 0.5214], ["Y", 0.8276, 0.4947, 0.21], ["O", 0.0051, 0.1779, 0.7479], ["Zr", 0.4238, 0.9605, 0.9356], ["O", 0.735, 0.5609, 0.5873]]}, "structure_after_r2scan": {"lattice_angstrom": [[11.005, 0.011, -0.303], [0.011, 10.96, -0.005], [-0.303, -0.005, 10.968]], "sites_fractional": [["O", 0.2305, 0.5818, 0.9731], ["Zr", 0.2656, 0.2151, 0.9823], ["O", 0.5211, 0.7743, 0.0371], ["O", 0.2142, 0.3197, 0.1348], ["Zr", 0.8821, 0.4459, 0.5341], ["Zr", 0.0005, 0.0033, 0.8695], ["O", 0.9796, 0.6438, 0.1995], ["Zr", 0.0942, 0.5266, 0.111], ["O", 0.5075, 0.5726, 0.6244], ["O", 0.9928, 0.6379, 0.9679], ["Y", 0.6559, 0.2565, 0.4189], ["O", 0.3195, 0.5783, 0.4723], ["O", 0.7744, 0.9144, 0.0899], ["O", 0.9895, 0.6239, 0.7249], ["O", 0.1343, 0.719, 0.4162], ["Y", 0.1467, 0.984, 0.1651], ["Y", 0.7021, 0.9822, 0.9067], ["Y", 0.1379, 0.5867, 0.5655], ["O", 0.7572, 0.6746, 0.0987], ["Y", 0.3271, 0.4717, 0.8349], ["O", 0.555, 0.0967, 0.5462], ["O", 0.4907, 0.3346, 0.6807], ["Zr", 0.9572, 0.7828, 0.3878], ["Y", 0.9545, 0.2441, 0.0689], ["O", 0.0737, 0.9126, 0.7341], ["O", 0.3033, 0.814, 0.9351], ["O", 0.7841, 0.8718, 0.3421], ["O", 0.765, 0.3697, 0.8507], ["O", 0.4172, 0.3218, 0.0088], ["Zr", 0.478, 0.1483, 0.7056], ["Zr", 0.9104, 0.7831, 0.0662], ["O", 0.8573, 0.8564, 0.8684], ["Y", 0.3923, 0.4023, 0.2059], ["O", 0.9408, 0.6052, 0.4697], ["O", 0.2503, 0.4272, 0.648], ["O", 0.2034, 0.308, 0.8366], ["O", 0.6894, 0.4409, 0.0869], ["O", 0.9517, 0.376, 0.7086], ["O", 0.6273, 0.1695, 0.8327], ["Zr", 0.3037, 0.7274, 0.3644], ["Zr", 0.6369, 0.4616, 0.7235], ["Y", 0.6407, 0.7987, 0.2196], ["Y", 0.2367, 0.0187, 0.4984], ["O", 0.4899, 0.7055, 0.3343], ["O", 0.472, 0.5577, 0.1062], ["O", 0.3688, 0.1068, 0.8538], ["Zr", 0.3893, 0.4176, 0.5279], ["O", 0.3027, 0.171, 0.6251], ["Y", 0.1298, 0.7387, 0.847], ["Zr", 0.1292, 0.2767, 0.6557], ["O", 0.3447, 0.8452, 0.5142], ["O", 0.5569, 0.0397, 0.0508], ["O", 0.312, 0.3373, 0.3833], ["O", 0.2666, 0.6608, 0.7252], ["O", 0.0212, 0.1326, 0.2249], ["O", 0.7225, 0.6373, 0.3379], ["O", 0.5439, 0.4384, 0.4235], ["Zr", 0.9133, 0.5008, 0.8487], ["Y", 0.6162, 0.2522, 0.0386], ["O", 0.5207, 0.5172, 0.8571], ["O", 0.7291, 0.3179, 0.6103], ["O", 0.2551, 0.5843, 0.212], ["Y", 0.4348, 0.7609, 0.6725], ["O", 0.8665, 0.8464, 0.5474], ["O", 0.0087, 0.4093, 0.975], ["O", 0.8054, 0.3775, 0.383], ["O", 0.0967, 0.1178, 0.9897], ["Y", 0.8141, 0.7404, 0.6962], ["Zr", 0.8108, 0.2135, 0.7518], ["O", 0.2644, 0.0793, 0.3202], ["O", 0.3164, 0.0506, 0.0756], ["O", 0.9821, 0.8759, 0.2162], ["O", 0.8564, 0.1178, 0.918], ["O", 0.0022, 0.4009, 0.2136], ["Zr", 0.6197, 0.5879, 0.0026], ["O", 0.7797, 0.1983, 0.1439], ["Y", 0.4431, 0.0698, 0.2377], ["O", 0.7917, 0.0975, 0.4363], ["Zr", 0.349, 0.6957, 0.0805], ["O", 0.5719, 0.9574, 0.3352], ["O", 0.0659, 0.8756, 0.996], ["O", 0.624, 0.7868, 0.5728], ["O", 0.7762, 0.0371, 0.6816], ["O", 0.531, 0.2453, 0.2403], ["Zr", 0.5999, 0.6184, 0.4585], ["Y", 0.1246, 0.2737, 0.3345], ["Zr", 0.6802, 0.9533, 0.4932], ["Y", 0.954, 0.025, 0.5737], ["O", 0.7431, 0.6021, 0.8416], ["Y", 0.8453, 0.0377, 0.2465], ["O", 0.2959, 0.8285, 0.2029], ["O", 0.0567, 0.9346, 0.4378], ["O", 0.0901, 0.1626, 0.5103], ["O", 0.5167, 0.9209, 0.7925], ["O", 0.0633, 0.3946, 0.5062], ["Y", 0.8253, 0.5102, 0.2307], ["O", 0.9966, 0.1516, 0.7329], ["Zr", 0.4207, 0.9552, 0.9483], ["O", 0.7443, 0.5583, 0.6042]]}, "run_times": ["r²SCAN and HSE06 on the channel's crystal in our DFT code (8 atoms): 44 s on 16 vCPUs (Intel Xeon).", "melt, quench and vibrations of the glass with PET-MAD, 6 runs (99 atoms): 1,968 to 2,516 s each on 4 vCPUs (AMD EPYC).", "r²SCAN relaxation of the glass in our DFT code, 6 runs (99 atoms): 97 to 996 s each on 16 vCPUs (AMD EPYC, Intel Xeon).", "levels of the glass in our DFT code, once with HSE06 and twice with dielectric-dependent PBE0, 6 runs (99 atoms): 216 to 471 s each on 16 vCPUs (AMD EPYC, Intel Xeon).", "melt and quench of the insulator on the channel with PET-MAD, 10 runs (225 atoms): 667 to 1,393 s each on 16 vCPUs (AMD EPYC, Intel Xeon).", "r²SCAN relaxation of the stack in our DFT code, 10 runs (225 atoms): 245 to 589 s each on 16 vCPUs (AMD EPYC, Intel Xeon)."]}